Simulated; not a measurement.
{"material": "amorphous SiO₂/largely crystalline HfO₂ with an oxide layer of 50% Mg and 50% Y", "family": "dipole layers between amorphous silica and largely crystalline hafnia", "design": {"dopant": "Mg", "codopant": "Y", "share": 50}, "added_cations_1e14_per_cm2": {"Mg": 3.63, "Y": 3.63}, "method": "Learned potentials made this structure. NEP89 quenched the two films, and PET-MAD relaxed them, and then, with every mass set to 25 u, melted the middle of the stack at 5000 K, held it at 3200 K for 4.5 ps, cooled it to 1400 K in 9 ps and then to 100 K, and relaxed it. r²SCAN at 500 eV (PAW, Γ point, dipole correction) then relaxed it for up to 12 steps, towards 0.12 eV/Å. Atoms tagged 0 stayed where the potentials put them, and those tagged 2 moved as one body. The undoped stacks' and crystalline oxides' values were calculated beforehand in the DFT code, with the same PAW files. A threshold shift is the vacuum step of a blank, which is the same stack with a layer of HfO₂, less this stack's.", "check_against_measurements": "This method missed its check: for six elements, differences between mean shifts were 0.32 V off, where 0.25 was allowed and predicting no change gives 0.44. That supports a large change's direction, and not its size. The other quantities are unchecked. Measured with Y alone, in other stacks: −0.14 V for 0.1 nm of its oxide, and −0.22 V for 0.7 nm (Zheng et al., IEEE Transactions on Electron Devices, 2022).", "limits": "There is no silicon channel, gate metal or fixed charge, and the layer was put at the interface by hand. The potentials have no explicit long-range electrostatics. PET-MAD's energies favour large dipoles more than r²SCAN's do, so it probably exaggerates differences between layers. The slab's free faces can set its gap. The melt's height is fixed by an assumed volume for each oxide, which the added thickness mostly repeats.", "note": "This is one small glass. Its step scatters from glass to glass by 0.6 to 1.2 V, depending on the layer, so only the mean of many is a prediction. A state's shares are as the DFT code divides it among the atoms, and another division would give other shares.", "zero_of_the_shifts": "The blank only adds HfO₂ to HfO₂, which should shift nothing, yet its vacuum step lies 0.26 ± 0.05 V from that of the stack with no layer, for an unknown cause. So the zero of these shifts is unsure by about that much, and those from the blank were mostly more negative than the measured ones.", "threshold_shift_of_all_cells_V": {"mean": -0.422, "standard_error": 0.072, "cells": 128, "mean_from_the_stack_with_no_layer": -0.158}, "r2SCAN": {"vacuum_step_hafnia_less_silica_eV": 0.442, "slab_gap_eV": 3.504, "highest_filled_state_shares": {"O": 0.96, "Si": 0.0, "Hf": 0.04, "Mg": 0.0, "Y": 0.0}, "lowest_empty_state_shares": {"O": 0.67, "Si": 0.18, "Hf": 0.04, "Mg": 0.04, "Y": 0.06}, "threshold_shift_V": -2.03, "largest_force_left_eV_per_angstrom": 0.06, "dopants": {"Mg": {"effective_coordination_number": 3.88, "oxygen_bond_angstrom": 1.994, "share_of_its_oxygens_on_Si": 0.5, "share_of_its_oxygens_on_Hf": 0.56}, "Y": {"effective_coordination_number": 5.53, "oxygen_bond_angstrom": 2.282, "share_of_its_oxygens_on_Si": 0.6, "share_of_its_oxygens_on_Hf": 0.4}}, "Si_O_Si_bridges": 42, "oxygens_on_one_Si": 12, "O_O_bonds": 0}, "structure_from_the_learned_potentials": {"cell_angstrom": [10.5, 10.5, 29.0], "elements": "O Si O O Si O O O O O O O Si Si O O Si Si O O Si O O O O O O Si Si O Si Si O Si Si Si O Si O O O Si Si O O O O O Si Si O O Si Si O O O O O O Si O O O O Si O O O O Si O O O O Hf O O Hf O O O O O O O Hf O O O O O O Hf O O O O Hf O O O Hf Hf O O Hf Hf O O O O O O O O Hf O Hf O Hf Hf O Hf O Hf O Hf O Hf Hf O Hf O O Hf O Hf Hf O O Hf O Hf O O Mg O O Y Y Mg Y O O O O Mg O O Y Mg", "tags": "111010100010011100000100100111111011000101011111000100100001010010110010122222112211112221212122112212111122211111121222122221212111212122211211111111111111111111", "positions_angstrom": [[1.661, 7.878, 10.065], [2.808, 3.042, 15.722], [0.113, 1.224, 10.343], [10.174, 3.996, 5.402], [5.431, 3.857, 11.763], [6.128, 1.006, 5.88], [6.047, 1.124, 10.567], [4.032, 7.667, 8.503], [0.287, 7.834, 7.718], [8.171, 8.088, 8.067], [6.374, 0.11, 13.05], [9.475, 1.37, 5.793], [5.433, 10.312, 6.774], [3.268, 3.953, 9.713], [9.489, 9.261, 10.046], [8.505, 0.658, 11.748], [9.619, 8.668, 8.468], [2.504, 10.096, 7.036], [2.319, 4.42, 5.78], [2.261, 8.677, 6.234], [0.765, 8.012, 6.173], [6.932, 7.148, 10.107], [1.303, 0.606, 6.663], [10.314, 9.224, 5.563], [7.707, 7.175, 12.662], [5.412, 8.695, 6.456], [7.575, 3.194, 5.704], [0.708, 2.341, 13.663], [3.952, 8.249, 12.22], [4.713, 3.443, 10.366], [6.645, 6.637, 11.601], [6.851, 1.136, 11.984], [10.254, 3.918, 9.928], [4.936, 7.294, 7.199], [1.181, 7.574, 11.586], [0.706, 2.733, 10.503], [6.409, 2.52, 8.006], [6.594, 1.3, 9.067], [6.242, 6.45, 7.646], [2.167, 2.72, 9.815], [8.523, 5.543, 8.626], [9.227, 0.402, 10.224], [10.264, 0.127, 6.447], [8.196, 1.187, 9.286], [9.778, 2.654, 14.348], [4.041, 9.153, 13.515], [6.494, 5.048, 11.49], [5.293, 7.324, 12.251], [9.132, 2.937, 6.11], [0.816, 5.0, 6.034], [6.099, 10.469, 8.257], [3.084, 4.574, 16.165], [6.217, 2.586, 6.381], [9.75, 4.507, 8.5], [0.411, 8.702, 12.464], [9.269, 3.171, 7.714], [0.504, 5.069, 7.632], [4.152, 6.164, 6.323], [0.719, 6.55, 5.47], [3.866, 8.986, 10.785], [3.755, 4.588, 6.553], [0.357, 6.231, 11.889], [2.544, 9.824, 8.628], [3.454, 4.271, 8.117], [1.85, 2.202, 16.663], [7.463, 6.754, 8.639], [2.739, 5.082, 10.702], [4.446, 4.22, 12.979], [3.888, 0.28, 6.633], [4.923, 3.544, 6.055], [3.037, 8.538, 9.459], [9.679, 10.195, 7.91], [9.76, 10.248, 17.126], [2.945, 2.423, 21.578], [0.219, 2.414, 21.773], [4.349, 7.664, 22.068], [2.977, 0.666, 23.529], [8.229, 0.666, 23.529], [8.552, 2.432, 19.38], [1.712, 8.702, 15.778], [0.213, 5.911, 21.777], [8.223, 4.165, 23.544], [9.601, 4.17, 19.868], [4.512, 4.318, 19.936], [3.592, 10.428, 15.913], [5.396, 5.649, 17.818], [9.596, 4.161, 22.068], [2.973, 4.163, 23.539], [0.538, 0.66, 23.588], [1.404, 9.971, 18.465], [2.936, 5.909, 21.581], [2.64, 7.281, 12.386], [8.186, 5.909, 21.583], [9.714, 5.849, 18.749], [8.196, 2.425, 21.583], [0.219, 9.409, 21.769], [4.701, 0.586, 20.066], [2.92, 7.26, 17.546], [1.686, 2.414, 23.161], [8.226, 7.662, 23.534], [9.933, 7.578, 19.864], [5.784, 7.669, 23.598], [7.063, 5.788, 16.688], [8.508, 3.118, 15.847], [7.868, 9.127, 18.518], [6.963, 1.146, 19.102], [4.349, 4.165, 22.068], [6.938, 2.417, 23.165], [5.465, 9.414, 21.776], [7.324, 7.379, 15.622], [9.659, 0.718, 19.886], [6.964, 3.755, 19.391], [8.899, 9.105, 14.412], [4.188, 2.327, 15.188], [7.034, 4.52, 15.148], [0.534, 7.662, 23.593], [1.175, 6.857, 16.38], [5.789, 0.665, 23.591], [9.601, 7.66, 22.065], [5.782, 4.165, 23.597], [6.087, 9.588, 19.515], [4.355, 0.667, 22.064], [2.974, 7.662, 23.536], [6.933, 5.914, 23.168], [5.47, 2.418, 21.775], [5.376, 2.404, 19.5], [5.462, 5.917, 21.782], [2.944, 9.252, 17.424], [2.943, 9.413, 21.58], [6.193, 5.764, 19.707], [8.352, 9.06, 16.468], [8.86, 4.859, 16.927], [1.685, 9.41, 23.16], [1.025, 5.512, 17.974], [8.195, 9.412, 21.581], [9.963, 9.425, 19.03], [0.531, 4.161, 23.594], [9.606, 0.662, 22.063], [6.936, 9.414, 23.162], [4.612, 2.294, 17.753], [4.914, 9.734, 17.931], [1.682, 5.909, 23.165], [7.726, 6.362, 18.61], [5.255, 0.914, 16.435], [9.318, 2.336, 17.518], [6.846, 2.056, 15.684], [0.514, 1.193, 17.481], [0.805, 3.036, 12.132], [5.416, 7.664, 19.936], [2.207, 5.02, 12.816], [9.648, 7.127, 13.63], [5.683, 3.29, 14.439], [3.242, 5.158, 18.216], [0.988, 0.753, 13.668], [6.631, 9.923, 15.889], [6.451, 2.684, 12.461], [0.817, 6.078, 14.602], [2.441, 9.958, 14.43], [9.895, 7.516, 17.08], [1.922, 3.238, 14.276], [6.408, 8.764, 14.028], [9.869, 10.226, 13.17]]}, "structure_after_r2SCAN": {"cell_angstrom": [10.5, 10.5, 29.0], "elements": "O Si O O Si O O O O O O O Si Si O O Si Si O O Si O O O O O O Si Si O Si Si O Si Si Si O Si O O O Si Si O O O O O Si Si O O Si Si O O O O O O Si O O O O Si O O O O Si O O O O Hf O O Hf O O O O O O O Hf O O O O O O Hf O O O O Hf O O O Hf Hf O O Hf Hf O O O O O O O O Hf O Hf O Hf Hf O Hf O Hf O Hf O Hf Hf O Hf O O Hf O Hf Hf O O Hf O Hf O O Mg O O Y Y Mg Y O O O O Mg O O Y Mg", "tags": "111010100010011100000100100111111011000101011111000100100001010010110010122222112211112221212122112212111122211111121222122221212111212122211211111111111111111111", "positions_angstrom": [[1.694, 7.839, 10.056], [2.988, 2.917, 15.648], [0.129, 1.226, 10.275], [10.174, 3.996, 5.402], [5.487, 3.816, 11.748], [6.128, 1.006, 5.88], [6.072, 1.072, 10.567], [4.032, 7.667, 8.503], [0.287, 7.834, 7.718], [8.171, 8.088, 8.067], [6.452, 0.062, 13.054], [9.475, 1.37, 5.793], [5.433, 10.312, 6.774], [3.301, 3.93, 9.715], [9.508, 9.259, 10.034], [8.547, 0.64, 11.718], [9.619, 8.668, 8.468], [2.504, 10.096, 7.036], [2.319, 4.42, 5.78], [2.261, 8.677, 6.234], [0.765, 8.012, 6.173], [6.956, 7.144, 10.106], [1.303, 0.606, 6.663], [10.314, 9.224, 5.563], [7.789, 7.092, 12.639], [5.412, 8.695, 6.456], [7.575, 3.194, 5.704], [0.855, 2.232, 13.609], [4.029, 8.199, 12.205], [4.744, 3.394, 10.355], [6.708, 6.576, 11.59], [6.898, 1.088, 11.976], [10.274, 3.913, 9.918], [4.936, 7.294, 7.199], [1.239, 7.497, 11.582], [0.738, 2.722, 10.476], [6.409, 2.52, 8.006], [6.594, 1.3, 9.067], [6.242, 6.45, 7.646], [2.189, 2.71, 9.769], [8.523, 5.543, 8.626], [9.243, 0.404, 10.194], [10.264, 0.127, 6.447], [8.199, 1.184, 9.262], [9.927, 2.51, 14.304], [4.161, 9.087, 13.501], [6.558, 4.99, 11.422], [5.35, 7.25, 12.21], [9.132, 2.937, 6.11], [0.816, 5.0, 6.034], [6.099, 10.469, 8.257], [3.274, 4.448, 16.082], [6.217, 2.586, 6.381], [9.75, 4.507, 8.5], [0.447, 8.616, 12.432], [9.269, 3.171, 7.714], [0.504, 5.069, 7.632], [4.152, 6.164, 6.323], [0.719, 6.55, 5.47], [3.902, 8.967, 10.782], [3.755, 4.588, 6.553], [0.434, 6.149, 11.892], [2.544, 9.824, 8.628], [3.454, 4.271, 8.117], [2.037, 2.071, 16.589], [7.463, 6.754, 8.639], [2.799, 5.056, 10.711], [4.542, 4.197, 12.983], [3.888, 0.28, 6.633], [4.923, 3.544, 6.055], [3.049, 8.538, 9.469], [9.679, 10.195, 7.91], [9.994, 10.101, 17.075], [3.279, 2.309, 21.535], [0.553, 2.3, 21.73], [4.683, 7.55, 22.025], [3.311, 0.552, 23.486], [8.563, 0.552, 23.487], [8.801, 2.314, 19.357], [1.91, 8.588, 15.745], [0.547, 5.797, 21.734], [8.557, 4.051, 23.501], [9.893, 4.037, 19.82], [4.777, 4.217, 19.879], [3.776, 10.328, 15.901], [5.64, 5.535, 17.742], [9.93, 4.047, 22.026], [3.307, 4.049, 23.496], [0.872, 0.546, 23.545], [1.626, 9.833, 18.434], [3.27, 5.795, 21.538], [2.708, 7.246, 12.368], [8.52, 5.795, 21.54], [9.954, 5.715, 18.721], [8.53, 2.311, 21.54], [0.554, 9.295, 21.726], [4.963, 0.482, 20.017], [3.15, 7.132, 17.477], [2.021, 2.3, 23.118], [8.56, 7.548, 23.491], [10.211, 7.456, 19.803], [6.118, 7.555, 23.555], [7.314, 5.677, 16.635], [8.702, 2.982, 15.832], [8.094, 9.019, 18.484], [7.21, 1.038, 19.057], [4.683, 4.051, 22.025], [7.272, 2.303, 23.122], [5.8, 9.3, 21.734], [7.553, 7.26, 15.549], [9.941, 0.623, 19.838], [7.228, 3.653, 19.366], [9.009, 9.042, 14.36], [4.366, 2.196, 15.123], [7.263, 4.409, 15.098], [0.868, 7.548, 23.55], [1.376, 6.744, 16.328], [6.123, 0.551, 23.548], [9.935, 7.546, 22.022], [6.116, 4.051, 23.554], [6.312, 9.482, 19.475], [4.689, 0.553, 22.022], [3.308, 7.548, 23.493], [7.267, 5.8, 23.126], [5.804, 2.304, 21.733], [5.627, 2.302, 19.463], [5.796, 5.803, 21.739], [3.159, 9.119, 17.392], [3.278, 9.298, 21.537], [6.433, 5.653, 19.643], [8.552, 8.944, 16.45], [9.087, 4.708, 16.893], [2.02, 9.296, 23.118], [1.258, 5.42, 17.926], [8.53, 9.298, 21.538], [10.184, 9.314, 19.009], [0.866, 4.047, 23.552], [9.94, 0.547, 22.02], [7.27, 9.3, 23.12], [4.846, 2.205, 17.717], [5.118, 9.62, 17.903], [2.016, 5.795, 23.122], [7.972, 6.248, 18.55], [5.441, 0.804, 16.415], [9.531, 2.193, 17.477], [7.031, 1.944, 15.66], [0.73, 1.062, 17.464], [0.88, 2.971, 12.101], [5.662, 7.553, 19.884], [2.3, 4.971, 12.853], [9.724, 7.033, 13.656], [5.859, 3.215, 14.436], [3.482, 5.044, 18.147], [1.146, 0.649, 13.588], [6.807, 9.796, 15.876], [6.517, 2.644, 12.43], [0.982, 5.98, 14.541], [2.594, 9.902, 14.438], [10.075, 7.365, 16.966], [2.083, 3.114, 14.212], [6.55, 8.695, 14.031], [9.979, 10.161, 13.144]]}, "run_times": ["melt and quench of 2 cells with the learned potential PET-MAD, 64 runs (162 atoms): 3,751 to 5,517 s each on 4 vCPUs (AMD EPYC).", "r²SCAN relaxation, 128 runs (162 atoms): 134 to 1,151 s each on 16 vCPUs (AMD EPYC, Intel Xeon).", "HSE06 single point, 4 runs (162 atoms): 426 to 586 s each on 16 vCPUs (AMD EPYC)."]}